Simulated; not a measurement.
{"formula": "CdSe0.25Te0.75", "space_group": "P6_3mc", "property": "random alloy", "of": {"alloy": "CdSe1-xTex", "x": 0.75}, "method": {"name": "r²SCAN+rVV10 on a special quasirandom cell of 80 atoms, at 0 K and without the entropy of mixing; the gap is HSE06's without spin–orbit coupling, self-consistent on one k-point, plus what a dense mesh adds in the end members, and with degenerate band edges averaged", "program": "The DFT code, and icet 4.0 for the arrangement", "known_error": "In our tests on 14 alloys of tetrahedral semiconductors, the gap (with spin–orbit coupling, where that was calculated) was on average 0.2 eV narrower than the measured one (mostly at low temperature); outside the nitrides the bowing was on average 0.1 eV off, and usually too small; and six alloys' interaction parameters lay on average 0.03 eV from those fitted to phase diagrams, usually above."}, "notes": ["The distances are means over each shared site's 4 nearest atoms.", "The formation energy is relative to hcp Cd, trigonal Te and trigonal Se."], "structure": {"cell": {"a": 4.528, "c": 7.427}, "sites": [["Cd", "2b", "1/3", "2/3", 0], [{"Se": 0.25, "Te": 0.75}, "2b", "1/3", "2/3", 0.3743]], "relaxed_in": "r²SCAN+rVV10", "starting_structure": "one between the relaxed CdSe and CdTe, both begun in the structure of CdSe, which is a measured one from the Crystallography Open Database"}, "values": {"band_gap_eV": 1.49, "band_gap_with_spin_orbit_eV": 1.26, "gap_type": "direct", "valence_top_at": "Γ", "conduction_bottom_at": "Γ", "bowing_at_this_x_eV": 0.63, "end_members_gaps_in_this_structure_eV": {"CdSe": 1.58, "CdTe": 1.61}, "mixing_energy_meV_per_atom": 7.9, "interaction_parameter_eV_per_shared_site": 0.085, "formation_energy_eV_per_atom": -0.559, "density_g_per_cm3": 5.74, "volume_Å3_per_atom": 32.96, "volume_above_vegards_law_percent": -0.2, "mean_nearest_neighbour_distances_Å": {"Cd–Se": 2.67, "Cd–Te": 2.82}}, "ground_state": {"method": "r²SCAN+rVV10", "program": "dft", "energy_above_hull_meV_per_atom": 10}, "notes_on_the_results": {"notes": ["The gap with spin–orbit coupling is HSE06's, less the 0.23 eV that the coupling takes from r²SCAN+rVV10's gap in this cell.", "The structure is the supercell's average, in CdSe's symmetry, and the atoms lie up to 0.23 Å from its sites. A learned potential took the relaxation's first steps, and DFT finished it.", "Another structure of this formula, one from the Materials Project in space group Pmm2, lies 2 meV per atom below the crystal, which counts as a tie, and has nearly the same volume."]}, "run_times": {"this_property": ["r²SCAN+rVV10 single point, 6 runs (4 atoms): from 5 s (320 k-points) to 16 s (108 k-points, spin-polarised) on 4 vCPUs, summing to 57 s.", "r²SCAN+rVV10 relaxation, 2 runs (4 atoms): 16 s (108 k-points, 4 steps) and 21 s (75 k-points, 7 steps) on 4 vCPUs.", "r²SCAN+rVV10 relaxation (80 atoms, 2×2×2 k-mesh, 4 steps): 19 min on 16 vCPUs (AMD EPYC).", "r²SCAN+rVV10 single point with band energies, 6 runs (4 atoms): from 3 s (75 k-points, bands at 3 k-points) to 8 s (108 k-points, bands at 64 k-points) on 4 vCPUs, summing to 35 s.", "r²SCAN+rVV10 single point with band energies (80 atoms, 1 k-point, bands at 1 k-point): 3.3 min on 16 vCPUs (AMD EPYC).", "The learned potential PET-MAD, first guess at the structure, which DFT may not use (4 atoms): 13 s on 4 vCPUs (Intel Xeon).", "The learned potential PET-MAD, relaxations of the shaken end members, with the choice of their supercell (80 atoms): 26 s on 4 vCPUs (Intel Xeon).", "HSE06 single point with band energies, 4 runs (4 atoms, bands at 1 k-point): from 17 s to 44 s (both of those: 20 k-points) on 16 vCPUs, summing to 1.9 min.", "icet and the learned potential PET-MAD, search for a special quasirandom structure, and its relaxation to start DFT from (80 atoms): 46 s on 4 vCPUs (AMD EPYC).", "r²SCAN+rVV10+SOC single point with band energies, 2 runs (4 atoms, 20 k-points, bands at 1 k-point): 15 to 19 s each on 4 vCPUs (AMD EPYC).", "r²SCAN+rVV10+SOC single point with band energies (80 atoms, 1 k-point, bands at 1 k-point): 13 min on 32 vCPUs (AMD EPYC).", "HSE06 single point with unfolded bands (80 atoms, 1 k-point, bands at 1 k-point): 12 min on 32 vCPUs (AMD EPYC).", "Together these used 20 vCPU-hours.", "Its runs, timed or not, include those on its pure end members."]}}